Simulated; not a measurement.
{"title": "HF turning OH into H₂O, on bare Cu₂O(111) (after 1 HF)", "sort": "an anion's removal by an acid", "process": "chemical etching, by neutral molecules or atoms in a vacuum, with no ions, light or solvent", "equation": "*Cu + *OH + HF(g) → *Cu–F + H₂O(g)", "notation": "A star marks an atom that is bound to the rest of the solid, a dot a dangling bond, and (g) one molecule or atom in the gas. A cation is written with every halogen that touches it, shared ones included, and without its other anions, so that isn't its valence.", "surface": "bare Cu₂O(111). The surface had already been through *Cu + *O + HF(g) → *Cu–F + *O–H. Each earlier step gave the lowest such product that a search found, whatever its barrier.", "molecules": ["HF, hydrogen fluoride"], "series": [{"series": "A molecule parts over two of the surface's atoms (the etchant: HF; the proton's relay: none; the earlier steps: 1 × HF on one anion; the atoms to which its halves are drawn: a cation and OH)", "what_changes": "the surface and its site", "here": "bare Cu₂O(111); Cu and OH"}, {"series": "A molecule parts over two of the surface's atoms (the etchant: HX; the proton's relay: none; the surface: bare Cu₂O(111); the earlier steps: 1 × HX on one O; the atoms to which its halves are drawn: Cu and OH)", "what_changes": "the halogen X", "here": "F"}], "method": {"slab": "The slab was cut from the bulk crystal, with 4 trilayers, of which the lowest 2 are held. Its back is bare and relaxed. For this record DFT relaxed all but the 48 held atoms of the slab's 98 (Cu₆₄HO₃₂F), in a periodic cell of 11.96 by 11.96 Å at 120° (1.24 nm²) that is 25 Å high. The cell's sides and the held atoms' places were set beforehand, with our DFT code, another plane-wave PAW code.", "dft": "Plane-wave PAW DFT in VASP 6.6.1, with a cutoff of 500 eV, the Γ point alone, Gaussian smearing of 0.01 eV and a dipole correction. Each gas is one molecule in a box, at the same cutoff. The PAW datasets are VASP's Cu_GW, F_GW_new, H_GW and O_GW_new, whose projectors are applied in real space on slabs. Structures were converged on r²SCAN+rVV10's own forces, to 0.03 eV/Å unless a doubt says otherwise, by our optimiser, in which a learned potential only chooses the next point. Each energy is then a single point from a fresh start, with its total moment held at a whole number. Where a closed shell on a slab had orbitals that polarise easily, or a narrow gap, a start with opposed moments was tried too, and a triplet if that won, if the gap was narrow or, in r²SCAN+rVV10, if one atom had filled and empty levels close together. A molecule with a small gap was tried at other total moments. Other methods began from r²SCAN+rVV10's moments, and on a slab kept an open shell's total. The lowest state is given, and that search can miss a lower one. The values in HSE06-D3(BJ), rev-vdW-DF2 and RPBE are such single points on r²SCAN+rVV10's structures, and not those methods' own minima or saddles. RPBE has no dispersion term, so can put a state that dispersion binds, as it does a large adsorbed molecule, far too high. Short launches in RPBE start each run, seed its spins, and print the charges of r²SCAN+rVV10's orbitals, which they then hold still. Their energies and forces, of which VASP can warn, aren't used. HSE06's exact exchange is on VASP's coarser grid (PRECFOCK = Fast), which by an estimate puts about 1% of such cases off by 0.02 to 0.05 eV, or over 10% of a small value.", "search": "Paths were searched with the potential PET-MAD (PET-MAD-S 1.6, learned from r²SCAN without spin), with D3(BJ) added. From 4 choices of reacting atoms it relaxed 80 poses with the bonds half made, tried to climb from 16 of them to saddles, and drove the bonds from 26 other starts, and found 5 paths, repeats included. The choices were of these sorts: over two bonded atoms; over two atoms that aren't bonded. 2 of the lowest paths were then tried in DFT. The record gives one that runs downhill from the gas if there is one, and otherwise the lowest, preferring those without side reactions. A lower path, or another reaction altogether, may exist. Any barrier between the gas and the path's start wasn't searched for in DFT. Beside those counts, a second search from 37 new starts, with another learned potential, offered DFT one further path. The path that is given came from it. The lowest product was also sought by a second search, from new starts.", "zero_point_terms": "They are harmonic, from the vibrations of 15 atoms at and around the reacting bonds, with all the others held. DFT's are from central differences of 0.03 Å, which soften the turning of an X–H, so that a free H₂'s or HF's reads up to about 200i cm⁻¹. "}, "known_errors": ["This sort of step hasn't been checked against measurements. Where 17 saddles from the same search were set against experiments, mostly for small molecules on silicon and metals, r²SCAN+rVV10's energy from the gas was off by 0.38 eV on average (70% of their mean size), and too low in 16. These checks, and any counts of repeated searches, are from calculations in our DFT code, another code. The quickest 26 of 28 steps that were searched afresh in both codes had the same sort of outcome, though in one a search found only a part of the path. Their r²SCAN+rVV10 barriers and other energies differed by a mean 0.018 eV (under 2%), and by at most 0.05 eV but for two reaction energies (0.13 and 0.28 eV), whose searches probably found different products. The other 2 weren't compared.", "In a random 44 steps with a whole barrier, a harder search from another seed moved that by a mean 0.04 eV (3%), and lowered no highest saddle by over 0.05 eV, but in two it found only a barrier 0.3 or 0.5 eV (5 or 48%) higher. Of eight with a partial or stray path, it lowered one by 1.05 eV (75% of those barriers' mean). Of 11 with no barrier, it gave a saddle in one. ", "Energies are electronic ones, extrapolated to no smearing, with no zero-point, thermal or entropy terms and no spin–orbit coupling. They hold for this slab and coverage, and the slab's size wasn't varied for this case.", "A surface that earlier steps prepared may not be in its lowest form. "], "doubts": ["Some of these results are doubtful; see the notes after them."], "reacting_bonds": {"mechanism_searched": "The molecule's F goes to Cu. Its H goes to OH, which leaves as H₂O.", "site_and_mechanism": "over two bonded atoms", "bonds_to_form": ["Cu81–F99", "O93–H100"], "bonds_to_break": ["F99–H100"], "bonds_free_to_break_or_stay": ["O93–Cu81", "O93–Cu85", "O93–Cu90"]}, "outcome": "No saddle was found. At the path's start the gas has already split, but with F99 on Cu80. The atoms were dragged into the named bonding, with that on Cu81, and fell out of it when they were let go. So as far as it was followed, the step needs only the rise to the products apart. The rest of the way to the gas wasn't calculated.", "values": [{"quantity": "rise with no saddle", "definition": "The energy of the products apart less that of the path's start. r²SCAN+rVV10 found no saddle on the way. The other methods didn't test for one.", "eV": {"r²SCAN+rVV10": 1.25, "HSE06-D3(BJ)": 1.27, "rev-vdW-DF2": 1.17, "RPBE": 0.75}, "agreement": "The slab's 3 methods with dispersion span 0.10 eV, or 8% of r²SCAN+rVV10's value.", "zero_point_term_to_add_eV": {"r²SCAN+rVV10": -0.12}}, {"quantity": "reaction energy", "definition": "The energy of the products apart less that of the reactants apart. It's negative where the step releases energy. The surface after was relaxed from this path's end, and may not be in its lowest form.", "eV": {"r²SCAN+rVV10": 0.18, "HSE06-D3(BJ)": 0.83, "rev-vdW-DF2": 0.25, "RPBE": 0.03}, "agreement": "The slab's 3 methods with dispersion agree on the sign, and span 0.65 eV, or 361% of r²SCAN+rVV10's value.", "zero_point_term_to_add_eV": {"r²SCAN+rVV10": -0.03}}], "notes": ["A separate search over sites and conformers found no product of this equation alone that lies more than 0.05 eV below this path's.", "HSE06-D3(BJ)'s values, and any that build on them, are less sure for the path's start and the surface after the step, where r²SCAN+rVV10's gap is under 0.3 eV, since exact exchange on so few k-points can open a false gap."], "states": {"about": "All of these are r²SCAN+rVV10's, unless a key names another method. An atom's number is its place in the cell, and a bonded neighbour is any atom within about 1.3 times the sum of the covalent radii, which at a saddle can be a mere contact. Energies count from the surface before the step, with any arriving gas far away. Stiff vibrations are the harmonic ones above 1300 cm⁻¹, of the atoms around the reacting bonds alone. A slab's gap and edges are those of the whole thin slab at its k-points, surface states and underside included, so they aren't the material's own. Where a molecule has no bound empty level, its LUMO is a state of its box. The dipole is the whole cell's, and is positive where its positive end is on top. Bader's charges are from VASP's smooth valence density, in basins that critic2 found, and in tests lay up to 0.23 e from those of our DFT code (about 6% of Si's, and 10% of H's). ", "in_order": [{"state": "the surface before the step", "is": "a minimum", "lengths_Å": {"O93–Cu81": 1.85, "O93–Cu85": 1.92, "O93–Cu90": 1.91}, "stiff_vibrations_per_cm": [3625], "bonded_neighbours_Å": {"Cu81": "O73 1.82, O93 1.85, Cu80 2.48, Cu53 2.77", "Cu85": "O75 1.85, O93 1.92, Cu78 2.63, Cu55 2.68, Cu65 2.72, Cu57 2.83", "Cu90": "O74 1.86, O93 1.91, Cu78 2.66, Cu54 2.70, Cu61 2.74, Cu57 2.75", "O93": "H98 0.97, Cu81 1.85, Cu90 1.91, Cu85 1.92"}, "bader_charges_e": {"Cu81": 0.6, "Cu85": 0.58, "Cu90": 0.57, "O93": -1.22}, "gap_eV": {"r²SCAN+rVV10": 0.85, "HSE06-D3(BJ)": 1.95}, "band_edges_from_the_vacuum_eV": {"r²SCAN+rVV10": {"highest_filled": -5.21, "lowest_empty": -4.36}, "HSE06-D3(BJ)": {"highest_filled": -5.84, "lowest_empty": -3.89}}, "dipole_e_Å": -0.01}, {"state": "the arriving gas", "is": "a molecule of HF", "lengths_Å": {"F99–H100": 0.92}, "stiff_vibrations_per_cm": [4055], "bonded_neighbours_Å": {"F99": "H100 0.92", "H100": "F99 0.92"}, "bader_charges_e": {"F99": -0.77, "H100": 0.77}, "homo_lumo_gap_eV": {"r²SCAN+rVV10": 9.72, "HSE06-D3(BJ)": 10.73}}, {"state": "the path's start", "is": "a minimum", "energy_eV": -1.07, "lengths_Å": {"Cu81–F99": 2.67, "O93–H100": 0.99, "F99–H100": 1.73, "O93–Cu81": 2.84, "O93–Cu85": 2.02, "O93–Cu90": 2.9}, "stiff_vibrations_per_cm": [1650, 3017, 3351], "bonded_neighbours_Å": {"Cu81": "O73 1.91, Cu85 2.43, Cu80 2.44, Cu65 2.47, Cu90 2.48, Cu61 2.49, Cu53 2.72", "Cu85": "O75 1.95, O93 2.02, Cu81 2.43, Cu90 2.45, Cu57 2.63, Cu65 2.66, Cu78 2.66, Cu55 2.78", "Cu90": "O74 1.95, Cu85 2.45, Cu81 2.48, Cu57 2.51, Cu80 2.54, Cu61 2.61, Cu54 2.62, Cu78 2.66", "O93": "H100 0.99, H98 1.00, Cu85 2.02", "F99": "Cu80 1.80", "H100": "O93 0.99"}, "bader_charges_e": {"Cu81": 0.38, "Cu85": 0.5, "Cu90": 0.35, "O93": -1.29, "F99": -0.7, "H100": 0.69, "sum over the atoms from the gas": -0.01}, "gap_eV": {"r²SCAN+rVV10": 0.29, "HSE06-D3(BJ)": 0.97}, "dipole_e_Å": -0.37, "other_bonds_since_the_reactants": "Cu61–Cu81, Cu80–Cu90, Cu80–F99, Cu81–Cu85 and Cu81–Cu90 formed, and Cu59–Cu80, Cu80–Cu87 and Cu80–Cu92 parted"}, {"state": "the path's end", "is": "no minimum, but the point to which the atoms were dragged", "energy_eV": -0.01, "lengths_Å": {"Cu81–F99": 2.18, "O93–H100": 0.96, "F99–H100": 3.02, "O93–Cu81": 4.7, "O93–Cu85": 4.45, "O93–Cu90": 4.75}, "other_bonds_since_the_reactants": "Cu61–Cu81, Cu80–Cu90, Cu80–F99, Cu81–Cu85 and Cu81–Cu90 formed, and Cu59–Cu80, Cu80–Cu87 and Cu80–Cu92 parted"}, {"state": "the surface after the step", "is": "a minimum", "lengths_Å": {"Cu81–F99": 2.16}, "bonded_neighbours_Å": {"Cu81": "O73 1.94, F99 2.16, Cu85 2.42, Cu90 2.44, Cu80 2.45, Cu65 2.51, Cu61 2.64", "Cu85": "O75 1.91, Cu81 2.42, Cu90 2.47, Cu57 2.51, Cu78 2.53, Cu65 2.54, Cu55 2.65", "Cu90": "O74 1.98, F97 2.19, Cu81 2.44, Cu78 2.46, Cu85 2.47, Cu80 2.59, Cu61 2.66, Cu57 2.69, Cu54 2.76", "F99": "Cu80 1.81, Cu81 2.16"}, "bader_charges_e": {"Cu81": 0.45, "Cu85": 0.34, "Cu90": 0.48, "F99": -0.67}, "gap_eV": {"r²SCAN+rVV10": 0.18, "HSE06-D3(BJ)": 0.77}, "band_edges_from_the_vacuum_eV": {"r²SCAN+rVV10": {"highest_filled": -5.69, "lowest_empty": -5.5}, "HSE06-D3(BJ)": {"highest_filled": -6.3, "lowest_empty": -5.53}}, "dipole_e_Å": -0.37, "other_bonds_since_the_reactants": "Cu61–Cu81, Cu80–Cu90, Cu80–F99, Cu81–Cu85, Cu81–Cu90 and Cu90–F97 formed, and Cu59–Cu80, Cu80–Cu87 and Cu80–Cu92 parted"}, {"state": "the leaving gas", "is": "a molecule of H₂O", "lengths_Å": {"O93–H100": 0.96}, "stiff_vibrations_per_cm": [1637, 3782, 3885], "bonded_neighbours_Å": {"O93": "H100 0.96, H98 0.96", "H100": "O93 0.96"}, "bader_charges_e": {"O93": -1.23, "H100": 0.62}, "homo_lumo_gap_eV": {"r²SCAN+rVV10": 7.2, "HSE06-D3(BJ)": 7.96}}]}, "structures": {"about": "Positions in Å of the reacting groups and the atoms that hold them, with the vacuum along +z. The minima and saddles are r²SCAN+rVV10's. The slab is periodic in its plane, so two bonded atoms may be printed a cell apart.", "the path's start": "Cu53 2.63 2.02 11.68; Cu54 -0.27 7.39 11.68; Cu55 -3.12 2.07 11.69; Cu57 -1.84 4.73 11.48; Cu61 1.20 4.81 11.41; Cu65 -0.32 2.33 11.43; O73 2.30 2.00 13.52; O74 -0.38 7.36 13.52; O75 -3.00 2.00 13.53; Cu78 -2.99 5.45 13.86; Cu80 2.13 5.33 13.83; Cu81 0.90 3.29 13.35; Cu85 -1.51 3.25 13.63; Cu90 -0.37 5.41 13.40; O93 -0.90 3.53 15.53; F97 -2.70 5.31 15.61; H98 -1.60 4.21 15.78; F99 1.41 4.89 15.42; H100 -0.04 3.98 15.66", "the surface after the step": "Cu53 2.59 2.02 11.67; Cu54 -0.21 7.34 11.68; Cu55 -3.19 2.04 11.68; Cu57 -1.81 4.82 11.45; Cu61 1.17 4.80 11.49; Cu65 -0.26 2.35 11.48; O73 2.26 1.94 13.50; O74 -0.26 7.36 13.52; O75 -3.05 2.03 13.53; Cu78 -2.78 5.50 13.77; Cu80 2.25 5.18 13.80; Cu81 0.80 3.22 13.57; Cu85 -1.61 3.28 13.42; Cu90 -0.33 5.38 13.61; F97 -1.78 5.41 15.25; F99 1.51 4.39 15.24"}, "notes_on_the_results": {"doubts": ["This is the stoichiometric face, whose singly bonded Cu have sunk sideways, 1.6 Å from their sites, and move easily. A face without them may be more stable, and wasn't tried.", "The path's start is a minimum at -1.07 eV in r²SCAN+rVV10, in which F99–H100 parted already. No saddle was located for that, and the path covers only the way on from there.", "Another proposed path, which might be lower, came to nothing in DFT. It reacted in another way first."]}, "run_times": ["search for the lowest product with the learned potential PET-MAD and D3(BJ), 2 runs (98 to 100 atoms): 194 to 305 s each on 16 vCPUs (AMD EPYC, Intel Xeon).", "r²SCAN+rVV10 relaxation in VASP, with the learned potential PET-MAD choosing the steps, 13 runs (96 to 100 atoms): 724 to 3,883 s each on 32 vCPUs (AMD EPYC, Intel Xeon).", "r²SCAN+rVV10 single point in VASP, after a rough start in RPBE, 15 runs (96 to 100 atoms): 1,584 to 5,643 s each on 32 vCPUs (AMD EPYC, Intel Xeon).", "r²SCAN+rVV10 relaxation of a molecule in VASP, with the learned potential PET-MAD choosing the steps, 2 runs (2 to 3 atoms): 98 to 112 s each on 8 vCPUs (AMD EPYC).", "r²SCAN+rVV10 single point of a molecule in VASP, after a rough start in RPBE, 2 runs (2 to 3 atoms): 70 to 94 s each on 8 vCPUs (AMD EPYC).", "relaxations with the learned potential PET-MAD and D3(BJ), 2 runs (97 to 98 atoms): 88 to 159 s each on 8 vCPUs (AMD EPYC, Intel Xeon).", "search for the step's paths with the learned potential PET-MAD and D3(BJ) (100 atoms): 4,724 s on 16 vCPUs (Intel Xeon).", "starts for a second search with the learned potential PET-MAD and D3(BJ) (100 atoms): 171 s on 8 vCPUs (Intel Xeon).", "searches for saddles and their ends with a learned potential, and not DFT (100 atoms): 197 s on one shared H100.", "single points on a second search's paths with the learned potential PET-MAD and D3(BJ) (100 atoms): 93 s on 4 vCPUs (Intel Xeon).", "r²SCAN+rVV10 search for saddles and their ends in VASP, with the learned potential PET-MAD choosing the steps (100 atoms): 57,053 s on 32 vCPUs (Intel Xeon).", "first guesses at the step's saddles with the learned potential PET-MAD and D3(BJ) (100 atoms): 284 s on 16 vCPUs (AMD EPYC).", "relaxations with a learned potential, and not DFT (97 atoms): 43 s on one shared H100.", "checks of the proposed structures with the learned potential PET-MAD and D3(BJ) (100 atoms): 27 s on 8 vCPUs (Intel Xeon).", "rev-vdW-DF2 single point of a molecule in VASP, after a rough start in RPBE, 2 runs (2 to 3 atoms): 34 to 56 s each on 8 vCPUs (AMD EPYC).", "RPBE single point of a molecule in VASP, after a rough start in RPBE, 2 runs (2 to 3 atoms): 20 to 33 s each on 8 vCPUs (AMD EPYC).", "HSE06-D3(BJ) single point of a molecule in VASP, after a rough start in RPBE, 2 runs (2 to 3 atoms): 30 to 47 s each on 8 vCPUs (AMD EPYC).", "rev-vdW-DF2 single point in VASP, after a rough start in RPBE, 3 runs (97 to 100 atoms): 1,158 to 5,846 s each on 16 vCPUs (AMD EPYC, Intel Xeon).", "RPBE single point in VASP, after a rough start in RPBE, 3 runs (97 to 100 atoms): 707 to 1,662 s each on 16 vCPUs (AMD EPYC).", "HSE06-D3(BJ) single point in VASP, after a rough start in RPBE, 3 runs (97 to 100 atoms): 3,937 to 11,080 s each on 32 vCPUs (Intel Xeon).", "r²SCAN+rVV10 force constants by finite differences in VASP, 3 runs (97 to 100 atoms): 7,635 to 15,835 s each on 32 vCPUs (AMD EPYC, Intel Xeon).", "r²SCAN+rVV10 force constants by finite differences in VASP, 2 runs (2 to 3 atoms): 263 to 505 s each on 8 vCPUs (AMD EPYC)."]}